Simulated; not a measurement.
{"formula": "Ta4Nb5Pt2", "space_group": "C2/m", "property": "optical response and colour of a metal", "method": {"name": "r²SCAN", "program": "dft", "known_error": "In our tests on 21 metals, its reflectance near 633 nm missed the measured one by 4 percentage points in the median, but by 19 to 28 in copper, TiN and AuAl₂, and in an earlier test by 38 in VN."}, "notes": ["The spectrum is that of independent particles, without local fields or spin–orbit coupling. The free electrons' damping isn't calculated, but taken as 0.1 eV. The transitions between bands are smeared by 0.1 eV, and their lifetimes, which would smooth peaks and dips, are left out.", "A reflectance is a flat surface's at normal incidence, and the colour is that of its mirror reflection in daylight. They and ε are means over polarisations. The film is free-standing and has that mean ε, and the sunlight is AM1.5G. The sphere is far smaller than the wavelength, and a value for a range is a mean over photon energy.", "The lowest plasmon is taken as the first energy at which ε₁ rises through zero with an ε₂ under 2, or under 5 if that zero is sharp. The strongest peak of energy loss can lie far higher. Over 8 eV ε₁ often grazes zero, so the plasmon can be many eV wide, and another zero could have counted. Its energy hasn't been tested against measurement."], "structure": {"cell": {"a": 16.879, "b": 3.304, "c": 7.155, "beta": 106.44}, "sites": [["Ta", "4i", 0.1817, 0, 0.8985], ["Ta", "4i", 0.4582, 0, 0.291], ["Nb", "2a", 0, 0, 0], ["Nb", "4i", 0.2704, 0, 0.364], ["Nb", "4i", 0.3664, 0, 0.8343], ["Pt", "4i", 0.0996, 0, 0.4467]], "relaxed_in": "r²SCAN", "starting_structure": "a calculated one from the Alexandria database"}, "values": {"unscreened_plasma_energy_of_free_electrons_eV": 3.83, "least_unscreened_plasma_energy_over_polarisations_eV": 3.17, "polarisation_of_plasmon_and_onset": "in the direction in which the crystal conducts best", "lowest_plasmon_eV": 21.69, "interband_onset_eV": null, "reflectance_percent": {"450 nm": 58, "550 nm": 63, "633 nm": 65, "650 nm": 66}, "permittivity_at_633_nm": {"ε1": -9.2, "ε2": 29}, "interband_ε2": {"0.5 eV": 140, "0.75 eV": 94, "1 eV": 70, "1.25 eV": 51, "1.5 eV": 40, "2 eV": 28, "3 eV": 16, "5 eV": 15}, "plasmonic_quality_−ε1/ε2_at_633_nm": 0.32, "colour_CIELAB": {"L*": 84, "a*": -1, "b*": 5, "C*": 5}, "sunlight_absorbed_by_an_opaque_piece_percent": 32, "daylight_through_a_10_nm_film_percent": 16, "width_of_hyperbolic_range_eV": 0.0, "absorption_of_a_small_sphere_in_water_um2_per_um3": {"400 to 700 nm": 13, "700 to 1350 nm": 3.1}, "mean_interband_ε2_from_800_to_2500_nm": 74}, "ground_state": {"method": "r²SCAN", "program": "dft", "energy_above_hull_meV_per_atom": 77, "magnetic_order": "none"}, "notes_on_the_results": {"notes": ["The free electrons' plasma energy is 3.83 eV (4.2 along b, 4.0 at 3° from c and 3.2 nearly perpendicular to the bc plane). The plasmon is given for light polarised in the direction in which the crystal conducts best. With the transitions between bands, the lowest plasmon lies at 21.69 eV, where that polarisation's ε₁ rises through zero and ε₂, with the free electrons' part, is 0.71.", "For light polarised in the direction in which the crystal conducts best, the ε₂ of the transitions between bands is already over 1 at 0.3 eV, the lowest energy that is looked at, so no onset is given. A clear window, in which it stays under 1 just above the plasmon, is looked for only where the plasmon lies under 5 eV.", "At 633 nm, depending on the polarisation, the reflectance runs from 63 to 67%, a contrast of 4 points.", "The absorption of a small sphere of it in water has no strong, clear peak between 0.5 and 5 eV, but rises to 36 μm² per μm³ by 5 eV. The sphere's plasmon needs ε₁ near −3.5 and a small ε₂.", "From 3.30 eV to 4.33 eV, ε₁ is negative for one polarisation and positive for another. But to count as hyperbolic it has to be larger in size than ε₂ in both, and no such range is 0.05 eV wide. Within that stretch it comes nearest at 4.10 eV, where ε is −0.98 + 13i along b and 1.1 + 15i at 35° from a."]}, "run_times": {"this_property": ["r²SCAN single point with independent-particle optics (11 atoms, 405 k-points, 190 bands, k·p interpolation between the k-points): 53 s on 16 vCPUs (AMD EPYC)."]}}